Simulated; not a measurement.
{"formula": "PtAg3", "space_group": "R-3m", "property": "plasma frequency and Fermi velocity", "method": {"name": "r²SCAN", "program": "The DFT code and BoltzTraP2 26.3.1", "known_error": "In our tests on 28 metals, its plasma frequencies missed the measured ones by 13% in the median and were mostly too high, most of all in the magnets Fe and FeSn, at 1.7 and 2.6 times the measured."}, "notes": ["BoltzTraP2 interpolated the bands from 338 irreducible k-points. The sums over the Fermi surface are at 300 K, without spin–orbit coupling. The plasma frequency is Drude's, unscreened. All electrons are taken to have one mean free path λ, which isn't calculated. Correlations that make electrons heavier are left out."], "structure": {"cell": {"a": 2.835, "c": 28.488}, "sites": [["Pt", "3a", 0, 0, 0], ["Ag", "3b", 0, 0, 0.5], ["Ag", "6c", 0, 0, 0.2509]], "relaxed_in": "r²SCAN", "starting_structure": "a calculated one from the Alexandria database"}, "values": {"plasma_frequency_eV": 7.34, "rms_fermi_velocity_1e5_m_per_s": 10.2, "resistivity_times_mean_free_path_1e-16_ohm_m2": 9.59, "lowest_plasma_frequency_eV": 6.12, "highest_plasma_frequency_eV": 7.87, "resistivity_times_mean_free_path_along_best_axis_1e-16_ohm_m2": 8.06, "resistivity_times_mean_free_path_along_worst_axis_1e-16_ohm_m2": 15.5}, "ground_state": {"method": "r²SCAN", "program": "dft", "energy_above_hull_meV_per_atom": 6, "magnetic_order": "none"}, "notes_on_the_results": {"notes": ["The plasma frequency is 7.87 eV in the ab plane and 6.12 along c, with a root mean square of 7.34. On their own k-mesh, these sums have 0.32 states per eV and atom at the Fermi level.", "The resistivity times λ is 8.06 × 10⁻¹⁶ Ω m² in the ab plane and 15.5 along c, with a harmonic mean of 9.59."]}, "run_times": {"this_property": ["r²SCAN single point with band energies, 3 runs (4 atoms, 784 k-points): from 10 s (bands at 111 k-points) to 17 s (bands at 338 k-points) on 4 vCPUs (AMD EPYC), summing to 41 s.", "BoltzTraP2, band interpolation and Boltzmann transport, 2 runs (4 atoms, 5 bands): 10 s (111 irreducible k-points) and 12 s (338 irreducible k-points) on 4 vCPUs (AMD EPYC).", "Together these used 4.2 vCPU-minutes."]}}